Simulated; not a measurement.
{"material": "amorphous Zr₄₁Hf₃₃La₂₆ oxynitride with 14% N", "family": "amorphous high-κ oxides", "design": {"base": "Zr", "second": "Hf", "second_percent": 33, "third": "La", "third_percent": 26, "fourth": null, "fourth_percent": 0, "nitrogen": 14}, "nominal_atomic_percent": {"Hf": 12.01, "La": 9.46, "N": 8.9, "O": 54.7, "Zr": 14.92}, "method": "One cell of this glass, which learned potentials quenched from the melt and DFT then relaxed. One cell's values scatter about the glass's. Springs kept the hot anions from pairing. So fast a quench leaves more disorder than a real glass has, and the composition may really crystallise or unmix. VASP then calculated the cells in r²SCAN+rVV10 at one k-point, without spin. A cell counts as relaxed if no force is over 0.15 eV/Å. A learned potential proposes how the ions follow a strain or a field, and directions in which it slides are pinned. That can leave one cell's modulus a fifth too high. The moduli are Voigt's averages, an upper bound. Neighbours are counted within 1.32 times the cation's usual distance to its three nearest anions, and their means are over the cations. The mean bond length averages each kind of bond's median. The formation energy is from the elements' crystals and molecules, whose runs had their own cutoff and k-meshes, with no correction. The electrons' responses are plain r²SCAN's. The spectrum is of independent electrons on a finer mesh, with the empty bands raised by HSE06's shift. Tauc's line is fitted where α is 30,000 to 200,000 per cm, and no gap is given where it ends well below the cells' lowest transitions. The index is at 633 nm, from ε∞ in a finite field, with that spectrum's dispersion.", "check_against_measurements": {"summary": "Against measurements on dense films and bulk glasses of oxides and oxynitrides, this method's mean error, and its root-mean-square error in a change, were: density 1% low and 5% (45 cases); Young's modulus 18% low and 21% (29 cases); index 1% high and 3% (34 cases); dielectric constant κ 3% low and 37% (76 cases); Tauc gap 13% low and 23% (31 cases, and 1 with no value). Over amorphous materials of all sorts, they were 1% high and 2% for 50 bond lengths, and 1% high and 13% for 53 coordination numbers. No formation energy or thermal conductivity was compared.", "properties": {"density": {"bar": "met", "least_change_taken_as_resolved": "12%"}, "Young's modulus": {"bar": "missed, with an error in a change of 21% (23% among films), against a bar of 11% and 64% for predicting no change", "least_change_taken_as_resolved": "26%"}, "refractive index": {"bar": "missed, with an error in a change of 4.1% among films, against a bar of 3.5% and 19% for predicting no change", "least_change_taken_as_resolved": "7%"}, "dielectric constant κ": {"bar": "missed, with an error in a change of 37% (45% among films), against a bar of 15% and 90% for predicting no change", "least_change_taken_as_resolved": "57%"}, "Tauc gap": {"bar": "missed, with an error in a change of 23%, against a bar of 9% and 39% for predicting no change", "least_change_taken_as_resolved": "26%"}, "mean bond length": {"bar": "missed, with an error in a change of 2.7% among films, against a bar of 2% and 22% for predicting no change", "least_change_taken_as_resolved": "4%"}, "mean coordination number": {"bar": "missed, with an error in a change of 13% (15% among films), against a bar of 10% and 69% for predicting no change", "least_change_taken_as_resolved": "17%"}}}, "known_limit": "In the comparison with measurements, five of nine films with much La or Zr had a calculated κ of 1.6 to 1.8 times the measured one, though two of LaLuO₃ had a third too little. So a rise in κ that comes from adding either may not be real.", "atoms_in_the_cell": {"Hf": 12, "La": 9, "N": 9, "O": 54, "Zr": 15}, "density_g_per_cm3": 6.869, "youngs_modulus_gpa": 125.719, "mean_coordination": 6.222, "mean_bond_length_angstrom": 2.227, "formation_energy_ev_per_atom": -3.41, "static_dielectric_constant": 24.586, "refractive_index": 2.202, "tauc_gap_ev": 4.12, "bulk_modulus_gpa": 114.201, "shear_modulus_gpa": 47.746, "electronic_dielectric_constant": 4.646, "hse06_gap_between_levels_at_gamma_ev": 4.065, "failures": [], "structure_from_the_learned_potential": {"cubic_cell_side_angstrom": 11.181, "positions_angstrom": {"Hf": [[3.985, 10.462, 1.963], [1.955, 6.235, 6.534], [6.118, 8.071, 1.487], [4.744, 4.934, 7.834], [9.987, 5.457, 7.723], [2.024, 8.96, 4.956], [7.284, 1.9, 4.337], [6.389, 1.485, 0.863], [7.28, 5.577, 5.553], [1.665, 1.079, 4.364], [6.971, 9.406, 4.152], [6.483, 4.659, 2.076]], "La": [[10.004, 7.77, 4.451], [8.595, 2.287, 7.797], [9.777, 1.756, 1.102], [7.55, 6.953, 9.37], [1.883, 6.142, 3.087], [10.041, 3.989, 4.241], [4.94, 8.025, 6.499], [0.514, 0.276, 9.416], [4.597, 0.304, 7.042]], "N": [[2.399, 10.25, 0.705], [0.249, 5.426, 11.035], [0.827, 5.731, 8.333], [0.119, 1.956, 5.361], [7.777, 5.232, 0.439], [5.296, 3.408, 0.454], [7.84, 8.389, 2.522], [9.27, 5.95, 5.93], [3.023, 7.135, 4.937]], "O": [[7.122, 0.087, 3.483], [4.663, 1.13, 2.023], [5.238, 6.293, 1.416], [10.647, 10.643, 0.396], [0.68, 7.815, 6.014], [3.004, 0.179, 9.178], [4.85, 9.399, 8.89], [8.296, 4.571, 8.684], [2.673, 10.559, 3.499], [5.475, 5.616, 9.747], [8.374, 0.893, 5.846], [2.859, 1.741, 5.938], [6.354, 6.254, 7.407], [6.736, 7.484, 5.014], [1.121, 8.397, 3.091], [7.989, 3.455, 5.599], [2.839, 4.866, 1.377], [7.616, 11.017, 0.51], [9.7, 0.124, 8.077], [7.774, 2.278, 10.674], [7.282, 8.561, 11.053], [2.767, 7.331, 10.685], [10.662, 6.108, 2.96], [9.799, 7.114, 8.862], [8.823, 9.623, 5.296], [10.939, 2.345, 10.352], [7.64, 5.242, 3.548], [5.278, 3.075, 8.631], [9.944, 10.046, 2.831], [10.704, 3.491, 7.823], [4.937, 9.398, 0.394], [9.245, 1.8, 3.527], [5.195, 9.125, 3.01], [0.941, 4.828, 5.367], [0.545, 10.498, 4.973], [7.129, 2.682, 2.382], [7.546, 9.067, 8.534], [3.078, 4.256, 6.627], [1.871, 2.375, 8.522], [4.843, 4.02, 3.234], [3.058, 4.32, 9.703], [10.092, 7.788, 0.39], [6.862, 0.375, 8.287], [0.535, 0.913, 2.645], [6.246, 10.041, 6.04], [3.568, 6.588, 7.756], [2.548, 2.229, 0.2], [3.322, 9.795, 6.223], [5.467, 4.541, 5.923], [1.224, 9.075, 9.424], [2.599, 2.768, 3.561], [10.07, 3.83, 1.881], [5.452, 1.804, 5.254], [5.248, 0.763, 10.487]], "Zr": [[6.395, 10.235, 9.909], [0.795, 10.193, 2.001], [3.578, 3.006, 1.749], [6.841, 3.986, 10.253], [8.127, 10.343, 7.149], [0.895, 3.948, 9.723], [1.251, 3.08, 6.65], [9.839, 5.667, 1.102], [3.829, 5.697, 10.992], [3.118, 9.396, 10.133], [0.402, 7.18, 9.87], [9.928, 0.214, 4.527], [8.964, 9.36, 1.062], [3.7, 2.117, 9.783], [4.152, 3.288, 5.024]]}}, "structure_relaxed_by_dft": {"cubic_cell_side_angstrom": 11.16, "positions_angstrom": {"Hf": [[3.998, 10.415, 1.98], [1.943, 6.226, 6.558], [6.118, 8.043, 1.485], [4.726, 4.928, 7.835], [9.975, 5.417, 7.712], [2.028, 8.937, 4.961], [7.244, 1.881, 4.312], [6.376, 1.453, 0.911], [7.259, 5.582, 5.545], [1.692, 1.071, 4.348], [6.944, 9.411, 4.129], [6.458, 4.665, 2.084]], "La": [[9.987, 7.763, 4.445], [8.564, 2.261, 7.786], [9.767, 1.74, 1.087], [7.558, 6.929, 9.355], [1.877, 6.101, 3.109], [10.008, 3.972, 4.239], [4.941, 8.014, 6.497], [0.509, 0.241, 9.364], [4.596, 0.321, 7.042]], "N": [[2.414, 10.195, 0.728], [0.25, 5.395, 11.035], [0.852, 5.658, 8.354], [0.112, 1.924, 5.346], [7.743, 5.238, 0.438], [5.26, 3.388, 0.44], [7.841, 8.381, 2.531], [9.261, 5.938, 5.921], [3.034, 7.11, 4.959]], "O": [[6.935, 0.111, 3.361], [4.586, 1.138, 1.98], [5.209, 6.28, 1.413], [10.637, 10.619, 0.379], [0.689, 7.812, 6.048], [3.014, 0.187, 9.185], [4.862, 9.381, 8.868], [8.289, 4.555, 8.658], [2.677, 10.526, 3.498], [5.484, 5.619, 9.728], [8.32, 0.891, 5.807], [2.856, 1.746, 5.914], [6.354, 6.243, 7.403], [6.746, 7.498, 5.019], [1.122, 8.363, 3.107], [7.945, 3.466, 5.527], [2.816, 4.877, 1.367], [7.628, 10.999, 0.5], [9.707, 0.118, 7.994], [7.761, 2.275, 10.704], [7.289, 8.537, 11.044], [2.75, 7.312, 10.655], [10.644, 6.084, 2.978], [9.812, 7.073, 8.847], [8.799, 9.632, 5.251], [10.893, 2.31, 10.291], [7.614, 5.303, 3.523], [5.281, 3.052, 8.594], [9.933, 10.048, 2.821], [10.656, 3.445, 7.769], [4.957, 9.401, 0.4], [9.197, 1.758, 3.497], [5.176, 9.045, 3.018], [0.93, 4.819, 5.377], [0.561, 10.464, 4.953], [7.096, 2.707, 2.387], [7.564, 9.059, 8.53], [3.065, 4.255, 6.633], [1.894, 2.366, 8.499], [4.798, 4.035, 3.213], [3.117, 4.329, 9.642], [10.093, 7.757, 0.399], [6.881, 0.391, 8.274], [0.556, 0.915, 2.638], [6.231, 10.048, 6.021], [3.561, 6.587, 7.761], [2.453, 2.362, 0.141], [3.33, 9.799, 6.206], [5.436, 4.571, 5.9], [1.23, 9.061, 9.397], [2.552, 2.797, 3.556], [10.054, 3.812, 1.891], [5.434, 1.832, 5.253], [5.266, 0.771, 10.468]], "Zr": [[6.402, 10.222, 9.897], [0.798, 10.167, 2.006], [3.532, 3.009, 1.744], [6.828, 3.962, 10.241], [8.116, 10.315, 7.126], [0.94, 3.895, 9.779], [1.24, 3.068, 6.658], [9.81, 5.652, 1.127], [3.834, 5.689, 10.973], [3.121, 9.374, 10.114], [0.436, 7.144, 9.869], [9.945, 0.238, 4.546], [8.964, 9.347, 1.047], [3.719, 2.127, 9.779], [4.125, 3.31, 5.019]]}}, "run_times": ["melt and quench on the learned potential PET-MAD-S 1.6 (with VASP's single points, to correct its pressure), 6 runs (96 to 99 atoms): 6,823 to 12,526 s each on 4 vCPUs (AMD EPYC).", "r²SCAN+rVV10 relaxation in VASP, 6 runs (96 to 99 atoms): 544 to 7,001 s each on 16 vCPUs (AMD EPYC, Intel Xeon).", "r²SCAN response to a field in VASP, 4 runs (96 to 99 atoms): 2,256 to 4,240 s each on 16 vCPUs (AMD EPYC).", "r²SCAN+rVV10 force constants in VASP, 4 runs (96 to 99 atoms): 776 to 1,279 s each on 16 vCPUs (AMD EPYC, Intel Xeon).", "r²SCAN+rVV10 elastic constants in VASP, 6 runs (96 to 99 atoms): 1,203 to 4,761 s each on 16 vCPUs (AMD EPYC).", "HSE06 levels in VASP, 4 runs (96 to 99 atoms): 362 to 637 s each on 16 vCPUs (AMD EPYC).", "r²SCAN optical spectrum in VASP, 4 runs (96 to 99 atoms): 834 to 1,694 s each on 16 vCPUs (AMD EPYC)."]}